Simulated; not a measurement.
{"material": "amorphous Si₉₃Mg₇ oxynitride with 82% N", "nominal_atomic_percent": {"Mg": 2.96, "N": 47.38, "O": 10.4, "Si": 39.26}, "how_its_cells_were_made": "The learned potential PET-MAD-S 1.6 cooled 6 melts of about 98 atoms (starting temperature 3600 to 4300 K) at 79 to 96 K/ps, with its pressure corrected to DFT's, to 45% of their starting temperature, and then to 300 K in a few ps. VASP, in r²SCAN+rVV10 without spin, then relaxed each glass's atoms and volume at 0 K. Springs kept the hot anions from pairing. So fast a quench leaves more disorder than a real glass has, and the composition may really crystallise or unmix.", "cells": 6, "density": {"method": "The volume that VASP's r²SCAN+rVV10 gave after the learned potential's quench.", "known_error": "It was 4% from the measured density (root mean square) in 45 oxide glasses and dense films.", "g_per_cm3": 2.93}, "thermal_conductivity": {"method": "Calculated by the harmonic theory of Allen and Feldman, in r²SCAN+rVV10 without spin, by our plane-wave PAW DFT code. That relaxed each cell's atoms again at its volume, to 0.003 eV/Å, and found its force constants by perturbation theory, at 500 eV and Γ. They were interpolated to 4×4×4 wavevectors, with the long-ranged forces of the Born charges. A mode's diffusivity sums its couplings to the others by the heat flux, and we gave that sum's delta function a Gaussian's standard deviation of 1.7 to 1.9 meV, which is four spacings of the lower half of the modes. The modes have Bose–Einstein statistics, and the structure is frozen at every temperature. Anharmonicity, the long free paths of sound waves, any electrons' heat and a film's interfaces are left out.", "known_error": "It usually reads low, and it failed its check on films. For about 55 bulk oxide glasses at room temperature, it gave a median 0.8 of the measured value, and 0.65 to 1.1 for eight in ten. About a quarter of those were measured as diffusivities, which we multiplied by our own heat capacities. For 19 oxide and nitride films the median was 0.8 too, but that range was 0.5 to 1.6, and it predicted the changes between one laboratory's films no better than assuming none. In–Zn and In–Ga–Zn oxides read 0.45 to 0.75, and no oxide of Hf or Zr could be checked. Other temperatures are nearly unchecked, and the cold values can be much lower still, as Si₃N₄'s was at 100 K.", "numerical_tests": "In tests on three to fourteen oxide cells each, other k-points, a higher cutoff or HSE06 moved the value at 300 K by under 2%. Twice the atoms moved Al₂O₃'s by 2%, and SiO₂'s by −1 ± 8%. VASP's force constants, with our own sum, agreed within 3% in two cells.", "cautions": ["Some of these results are doubtful; see the notes after them."], "at_300_k_w_per_m_k": 1.31, "its_standard_error_over_the_cells": 0.02, "by_cell_at_300_k_w_per_m_k": {"1": 1.35, "2": 1.25, "3": 1.38, "4": 1.28, "5": 1.26, "6": 1.3}, "thermal_diffusivity_at_300_k_mm2_per_s": 0.635, "by_temperature_w_per_m_k": {"100 K": 0.475, "150 K": 0.772, "200 K": 1.0, "250 K": 1.17, "300 K": 1.31, "400 K": 1.48, "500 K": 1.59, "600 K": 1.66}, "notes_on_the_results": {"cautions": ["In every cell, halving or doubling the Gaussian changes the value at 100 K by 13 to 16%."]}}, "minimum_thermal_conductivity": {"method": "Cahill and Pohl's formula, for comparison, with the speeds of sound from Voigt's averages of VASP's r²SCAN+rVV10 elastic constants. For those a learned potential proposed how the ions follow a strain.", "known_error": "For about 75 oxides and nitrides, the value at 300 K was a median 1.0 times the measured one, and 0.7 to 1.6 for eight in ten. Such cells' Young's moduli average about a fifth under the measured ones, so the speeds are probably a tenth low.", "longitudinal_and_transverse_speeds_km_per_s": [9.38, 5.45], "at_300_k_w_per_m_k": 1.5, "at_high_temperature_w_per_m_k": 2.2}, "thermodynamics": {"method": "Our harmonic sums over the same r²SCAN+rVV10 modes of our DFT code, at constant volume.", "known_error": "They weren't checked against measurements. They leave out anharmonicity, expansion, the glass transition and the configurational entropy.", "heat_capacity_j_per_g_k": {"100 K": 0.177, "150 K": 0.33, "200 K": 0.472, "250 K": 0.596, "300 K": 0.701, "400 K": 0.859, "500 K": 0.964, "600 K": 1.03}, "vibrational_entropy_at_300_k_j_per_k_and_mole_of_atoms": 10.7, "zero_point_energy_mev_per_atom": 109.0}, "vibrations": {"method": "Our sums over the same harmonic r²SCAN+rVV10 modes and Allen–Feldman diffusivities of our DFT code, with the cells pooled. A participation ratio is 1 where all atoms share a mode's energy equally.", "known_error": "They weren't checked against measurements. In four cells of various glasses, VASP's wavenumbers agreed within about 5 cm⁻¹ (root mean square). So small a cell describes the lowest band poorly, and overstates a localised mode's participation ratio.", "columns": ["per cent of the modes", "their mean diffusivity in mm²/s", "per cent of the conductivity at 300 K", "their mean participation ratio at Γ", "per cent of the infrared intensity at Γ, by the Born charges of every cell"], "by_wavenumber_per_cm": {"0 to 100": [1.2, 2.286, 7.4, 0.13, 0.1], "100 to 200": [7.9, 0.919, 19.5, 0.39, 0.7], "200 to 300": [11.8, 0.761, 22.3, 0.48, 1.4], "300 to 400": [13.6, 0.693, 21.0, 0.49, 3.3], "400 to 500": [12.2, 0.567, 13.4, 0.48, 6.4], "500 to 600": [8.3, 0.48, 6.5, 0.43, 5.7], "600 to 700": [8.4, 0.369, 4.1, 0.38, 6.8], "700 to 800": [8.6, 0.222, 2.0, 0.29, 14.5], "800 to 900": [8.2, 0.224, 1.5, 0.23, 25.1], "900 to 1000": [8.2, 0.232, 1.2, 0.21, 19.0], "1000 to 1100": [6.4, 0.273, 0.8, 0.2, 10.3], "1100 to 1200": [3.8, 0.218, 0.3, 0.11, 4.5], "1200 to 1300": [1.1, 0.095, 0.0, 0.03, 1.7], "1300 to 1400": [0.2, 0.062, 0.0, 0.02, 0.5]}}, "dielectric_response": {"method": "Perturbation theory in r²SCAN+rVV10 by our DFT code, on a shifted 2×2×2 mesh, with the ions' part from the harmonic modes at Γ. One soft mode can dominate that part in a cell, so these are medians over every cell.", "known_error": "These weren't themselves checked against measurements. In 356 oxide cells both constants were a median 2% above those of a method in VASP, whose static constant erred by about 25% against measured oxides. That one was 1.6 to 1.8 times too high for five of nine films with much La or Zr, and only 0.4 to 0.6 of the four highest measured constants, those of Nb₂O₅, SrTa₂O₆, LaLuO₃ and a bismuth borate.", "electronic_dielectric_constant": 3.77, "static_dielectric_constant": 8.31, "mean_born_charges_e": {"Mg": 2.14, "N": -2.39, "O": -1.99, "Si": 3.24}}, "run_times": ["r²SCAN+rVV10 relaxation, perturbation theory with a field and Allen–Feldman sums in our DFT code, 6 runs (97 to 102 atoms): 295 to 377 s each on 16 vCPUs (AMD EPYC)."]}